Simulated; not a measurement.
{"material": "amorphous SiO₂/largely crystalline HfO₂ with an oxide layer of Y, at 3.6×10¹⁴ cations/cm²", "family": "thinner and thicker dipole layers between amorphous silica and largely crystalline hafnia", "design": {"dopant": "Y", "codopant": null, "share": 50, "cations": 4}, "added_cations_1e14_per_cm2": {"Y": 3.63}, "method": "Learned potentials made this structure. NEP89 quenched the two films, and PET-MAD relaxed them, and then, with every mass set to 25 u, melted the middle of the stack at 5000 K, held it at 3200 K for 4.5 ps, cooled it to 1400 K in 9 ps and then to 100 K, and relaxed it. r²SCAN at 500 eV (PAW, Γ point, dipole correction) then relaxed it for up to 12 steps, towards 0.12 eV/Å. Atoms tagged 0 stayed where the potentials put them, and those tagged 2 moved as one body. The undoped stacks' and crystalline oxides' values were calculated beforehand in the DFT code, with the same PAW files. A threshold shift is the vacuum step of a blank, which is the same stack with a layer of HfO₂, less this stack's. The blank's layer has as many cations as this one. What HSE06 adds to the blank is taken from a blank with eight. No cell was tested for whether bonds still join the silica to the hafnia.", "check_against_measurements": "At this dose the method failed its check. With La, Al and Y, mean shifts from the blank were 0.165 V off, where predicting no shift gives 0.166, though the three came out in the measured order. From the stack with no layer, which wasn't the check's zero, they were 0.05 V off. The measured values were interpolated or scaled from other doses, and the other elements and quantities are unchecked at this one. Measured with Y alone, in other stacks: −0.14 V for 0.1 nm of its oxide, and −0.22 V for 0.7 nm (Zheng et al., IEEE Transactions on Electron Devices, 2022).", "limits": "There is no silicon channel, gate metal or fixed charge, and the layer was put at the interface by hand. The potentials have no explicit long-range electrostatics. PET-MAD's energies favour large dipoles more than r²SCAN's do, so it probably exaggerates differences between layers. The slab's free faces can set its gap. The melt's height is fixed by an assumed volume for each oxide, which the added thickness mostly repeats.", "note": "This is one small glass. Its step scatters from glass to glass by 0.6 to 1.2 V, depending on the layer, so only the mean of many is a prediction. A state's shares are as the DFT code divides it among the atoms, and another division would give other shares.", "zero_of_the_shifts": "The blank only adds HfO₂ to HfO₂, which should shift nothing, yet its vacuum step lies 0.21 ± 0.05 V from that of the stack with no layer, for an unknown cause. So the zero of these shifts is unsure by about that much, and those from the blank were mostly more negative than the measured ones. This layer's mean shift is negative from the blank and positive from the stack with no layer, so the calculation doesn't show which way it moves a threshold.", "threshold_shift_of_all_cells_V": {"mean": -0.165, "standard_error": 0.071, "cells": 128, "mean_from_the_stack_with_no_layer": 0.048}, "r2SCAN": {"vacuum_step_hafnia_less_silica_eV": -0.968, "slab_gap_eV": 4.227, "highest_filled_state_shares": {"Si": 0.0, "O": 0.95, "Hf": 0.05, "Y": 0.0}, "lowest_empty_state_shares": {"Si": 0.01, "O": 0.43, "Hf": 0.54, "Y": 0.03}, "threshold_shift_V": -0.194, "largest_force_left_eV_per_angstrom": 0.105, "dopants": {"Y": {"effective_coordination_number": 4.74, "oxygen_bond_angstrom": 2.242, "share_of_its_oxygens_on_Si": 0.47, "share_of_its_oxygens_on_Hf": 0.65}}, "Si_O_Si_bridges": 42, "oxygens_on_one_Si": 12, "O_O_bonds": 0}, "structure_from_the_learned_potentials": {"cell_angstrom": [10.5, 10.5, 28.0], "elements": "Si Si O O Si O O Si O Si Si Si O O O O Si Si O O O O Si O O O O O Si O Si O O O O O Si O Si O Si O O O O O O O O O Si O Si Si Si Si O Si O O O O O Si Si O O O O O O Si O Hf O Hf O O O O O O O O O Hf O Hf Hf O O O O O O Hf Hf O Hf Hf O O O O O O Hf Hf O Hf Hf Hf O O Hf O Hf O O Hf O Hf O O Hf Hf O Hf O O O O O O Hf O O O O Hf O Hf O O O O Y Y O O Y O O Y", "tags": "0110000100011010001011010101101001010110101110000001011100011110110101012221211111212112122112121111211222211121222122222222121122211122112211111111111111", "positions_angstrom": [[4.136, 7.156, 6.376], [10.19, 9.743, 15.232], [7.732, 2.601, 11.162], [8.192, 3.64, 8.695], [0.783, 10.255, 6.028], [3.46, 0.611, 9.061], [5.888, 6.121, 8.595], [5.815, 7.654, 11.773], [10.328, 5.417, 7.973], [1.398, 2.364, 6.522], [1.23, 7.497, 5.948], [6.145, 5.183, 13.807], [9.471, 6.796, 12.465], [1.045, 3.868, 6.098], [3.408, 5.144, 10.812], [9.166, 0.664, 8.894], [3.33, 0.616, 7.453], [4.938, 7.411, 8.992], [7.312, 7.557, 11.149], [4.761, 0.127, 6.914], [5.701, 1.283, 12.313], [10.069, 3.741, 14.103], [5.347, 4.935, 7.573], [3.304, 0.23, 11.602], [4.253, 4.158, 8.482], [1.043, 0.232, 15.004], [7.31, 9.97, 7.13], [1.282, 6.271, 9.918], [8.75, 6.729, 11.039], [4.71, 5.647, 6.257], [8.636, 3.61, 10.233], [0.608, 2.029, 7.903], [0.932, 1.259, 5.393], [1.068, 0.735, 10.203], [3.703, 7.352, 7.935], [2.831, 2.677, 10.372], [5.804, 9.42, 7.198], [5.36, 9.121, 12.417], [1.129, 4.03, 13.676], [8.168, 1.87, 6.748], [10.463, 1.565, 9.321], [9.794, 10.191, 6.625], [8.968, 0.106, 14.684], [7.466, 5.418, 14.688], [5.316, 3.324, 10.65], [0.265, 6.257, 5.504], [1.03, 7.616, 7.577], [5.348, 8.243, 6.13], [2.071, 10.156, 7.047], [5.714, 8.797, 8.702], [7.937, 3.423, 7.121], [10.075, 2.852, 10.222], [8.584, 0.428, 7.372], [2.653, 1.074, 10.355], [3.92, 3.844, 10.042], [1.996, 5.813, 11.312], [6.418, 3.913, 6.944], [10.377, 4.962, 6.411], [2.784, 7.264, 5.52], [4.72, 7.44, 10.586], [2.227, 7.088, 12.255], [8.518, 5.115, 10.774], [9.746, 2.198, 17.047], [0.256, 6.779, 8.742], [4.645, 0.084, 12.578], [0.072, 8.322, 14.565], [2.973, 2.084, 6.824], [9.498, 7.334, 9.655], [0.846, 8.879, 5.177], [1.286, 4.546, 12.128], [8.918, 4.305, 6.166], [6.253, 2.732, 11.794], [3.567, 0.457, 22.759], [10.186, 7.454, 21.295], [6.053, 2.205, 20.995], [8.748, 5.883, 18.654], [6.05, 5.704, 21.002], [4.724, 7.452, 19.201], [6.383, 3.76, 13.026], [6.776, 2.594, 18.299], [2.176, 5.211, 17.0], [1.413, 5.422, 14.519], [0.801, 9.203, 21.003], [9.828, 5.433, 16.924], [0.799, 5.706, 21.008], [3.216, 5.904, 15.401], [7.052, 5.482, 17.701], [2.274, 2.206, 22.387], [5.933, 0.76, 17.366], [8.815, 3.954, 22.764], [8.776, 2.21, 20.799], [2.141, 0.499, 19.131], [9.968, 0.418, 19.148], [3.529, 2.212, 20.803], [4.256, 2.062, 16.803], [10.186, 3.955, 21.292], [3.245, 2.335, 18.736], [2.342, 7.672, 18.463], [0.602, 3.986, 17.53], [8.562, 2.018, 18.744], [6.051, 9.204, 21.0], [6.732, 1.937, 15.842], [9.638, 3.948, 19.085], [3.527, 9.203, 20.806], [3.564, 3.954, 22.761], [8.773, 5.704, 20.807], [2.272, 5.704, 22.392], [3.476, 9.292, 18.578], [7.611, 0.196, 18.301], [8.77, 8.972, 18.519], [2.272, 9.203, 22.39], [0.859, 0.526, 17.619], [8.815, 0.457, 22.754], [8.814, 7.455, 22.765], [7.522, 9.203, 22.388], [9.996, 7.433, 19.125], [10.19, 0.455, 21.286], [6.374, 3.953, 22.813], [3.524, 5.704, 20.805], [7.523, 2.206, 22.384], [3.564, 7.454, 22.76], [4.939, 0.455, 21.289], [6.376, 0.457, 22.813], [1.124, 3.953, 22.819], [3.217, 5.888, 18.69], [7.521, 5.703, 22.39], [4.548, 6.064, 17.063], [2.826, 1.293, 15.378], [1.126, 0.456, 22.813], [1.124, 7.457, 22.823], [6.373, 7.455, 22.816], [3.223, 7.747, 15.018], [4.722, 0.684, 19.08], [1.888, 3.936, 19.09], [4.936, 3.954, 21.288], [8.776, 9.201, 20.805], [4.504, 3.979, 18.947], [2.672, 10.258, 16.851], [0.802, 2.206, 21.0], [4.936, 7.452, 21.289], [3.894, 0.18, 14.033], [6.165, 7.401, 17.668], [7.416, 7.536, 19.234], [10.14, 9.566, 16.886], [4.849, 4.839, 14.769], [2.146, 2.849, 14.214], [8.658, 2.164, 14.984], [9.572, 6.167, 14.558], [5.7, 6.463, 12.886], [5.226, 9.288, 17.321], [2.08, 8.681, 13.604], [7.901, 8.113, 16.898], [1.771, 2.284, 17.046], [5.741, 3.975, 16.917]]}, "structure_after_r2SCAN": {"cell_angstrom": [10.5, 10.5, 28.0], "elements": "Si Si O O Si O O Si O Si Si Si O O O O Si Si O O O O Si O O O O O Si O Si O O O O O Si O Si O Si O O O O O O O O O Si O Si Si Si Si O Si O O O O O Si Si O O O O O O Si O Hf O Hf O O O O O O O O O Hf O Hf Hf O O O O O O Hf Hf O Hf Hf O O O O O O Hf Hf O Hf Hf Hf O O Hf O Hf O O Hf O Hf O O Hf Hf O Hf O O O O O O Hf O O O O Hf O Hf O O O O Y Y O O Y O O Y", "tags": "0110000100011010001011010101101001010110101110000001011100011110110101012221211111212112122112121111211222211121222122222222121122211122112211111111111111", "positions_angstrom": [[4.136, 7.156, 6.376], [10.276, 10.235, 14.966], [7.832, 2.732, 11.195], [8.192, 3.64, 8.695], [0.783, 10.255, 6.028], [3.46, 0.611, 9.061], [5.888, 6.121, 8.595], [5.854, 7.812, 11.686], [10.328, 5.417, 7.973], [1.398, 2.364, 6.522], [1.23, 7.497, 5.948], [6.162, 5.349, 13.727], [9.407, 7.014, 12.385], [1.045, 3.868, 6.098], [3.449, 5.231, 10.797], [9.166, 0.664, 8.894], [3.33, 0.616, 7.453], [4.938, 7.411, 8.992], [7.301, 7.67, 10.968], [4.761, 0.127, 6.914], [5.751, 1.426, 12.119], [10.067, 4.202, 14.02], [5.347, 4.935, 7.573], [3.307, 0.252, 11.619], [4.253, 4.158, 8.482], [1.179, 0.601, 14.64], [7.31, 9.97, 7.13], [1.351, 6.338, 9.827], [8.737, 6.85, 10.953], [4.71, 5.647, 6.257], [8.704, 3.702, 10.206], [0.608, 2.029, 7.903], [0.932, 1.259, 5.393], [1.09, 0.794, 10.22], [3.703, 7.352, 7.935], [2.951, 2.701, 10.436], [5.804, 9.42, 7.198], [5.451, 9.287, 12.332], [1.124, 4.411, 13.58], [8.168, 1.87, 6.748], [10.461, 1.582, 9.32], [9.794, 10.191, 6.625], [9.065, 0.618, 14.419], [7.428, 5.54, 14.708], [5.433, 3.535, 10.595], [0.265, 6.257, 5.504], [1.03, 7.616, 7.577], [5.348, 8.243, 6.13], [2.071, 10.156, 7.047], [5.714, 8.797, 8.702], [7.937, 3.423, 7.121], [10.124, 2.91, 10.185], [8.584, 0.428, 7.372], [2.682, 1.114, 10.358], [3.968, 3.917, 10.057], [2.054, 5.98, 11.229], [6.418, 3.913, 6.944], [10.377, 4.962, 6.411], [2.784, 7.264, 5.52], [4.702, 7.514, 10.578], [2.266, 7.306, 12.093], [8.596, 5.219, 10.708], [9.793, 2.78, 16.8], [0.256, 6.779, 8.742], [4.736, 0.244, 12.526], [0.05, 8.762, 14.332], [2.973, 2.084, 6.824], [9.523, 7.411, 9.596], [0.846, 8.879, 5.177], [1.241, 4.793, 12.008], [8.918, 4.305, 6.166], [6.326, 2.889, 11.736], [3.65, 1.086, 22.5], [10.27, 8.083, 21.036], [6.136, 2.834, 20.736], [8.834, 6.504, 18.406], [6.134, 6.333, 20.743], [4.814, 8.043, 18.934], [6.433, 3.915, 12.977], [6.848, 3.149, 18.056], [2.237, 5.829, 16.786], [1.436, 5.818, 14.37], [0.885, 9.832, 20.744], [9.904, 6.008, 16.692], [0.883, 6.334, 20.749], [3.268, 6.379, 15.158], [7.1, 6.053, 17.572], [2.357, 2.834, 22.128], [6.002, 1.311, 17.135], [8.899, 4.582, 22.505], [8.86, 2.839, 20.54], [2.22, 1.106, 18.903], [10.034, 1.022, 18.905], [3.612, 2.841, 20.544], [4.308, 2.586, 16.594], [10.27, 4.584, 21.033], [3.318, 2.922, 18.486], [2.417, 8.26, 18.265], [0.684, 4.545, 17.281], [8.638, 2.612, 18.493], [6.135, 9.833, 20.741], [6.743, 2.429, 15.606], [9.728, 4.553, 18.828], [3.611, 9.832, 20.547], [3.648, 4.583, 22.502], [8.857, 6.332, 20.548], [2.356, 6.332, 22.133], [3.558, 9.867, 18.347], [7.712, 0.774, 18.017], [8.854, 9.564, 18.258], [2.356, 9.832, 22.131], [0.922, 1.102, 17.411], [8.899, 1.086, 22.495], [8.897, 8.083, 22.506], [7.605, 9.832, 22.129], [10.082, 8.056, 18.877], [10.273, 1.084, 21.028], [6.458, 4.582, 22.554], [3.608, 6.332, 20.546], [7.607, 2.834, 22.125], [3.647, 8.082, 22.501], [5.023, 1.084, 21.03], [6.46, 1.085, 22.554], [1.208, 4.582, 22.56], [3.314, 6.487, 18.438], [7.605, 6.332, 22.131], [4.636, 6.656, 16.758], [2.924, 1.712, 15.165], [1.21, 1.084, 22.554], [1.207, 8.085, 22.564], [6.457, 8.084, 22.557], [3.238, 8.202, 14.686], [4.802, 1.254, 18.849], [1.959, 4.508, 18.828], [5.019, 4.583, 21.029], [8.859, 9.83, 20.546], [4.58, 4.588, 18.689], [2.694, 10.772, 16.644], [0.885, 2.835, 20.741], [5.02, 8.081, 21.03], [4.098, 0.553, 13.977], [6.25, 7.97, 17.411], [7.486, 8.194, 18.98], [10.226, 10.141, 16.626], [4.797, 5.105, 14.599], [2.158, 3.238, 14.048], [8.638, 2.653, 14.734], [9.548, 6.594, 14.503], [5.822, 6.659, 12.826], [5.306, 9.852, 17.064], [2.015, 9.038, 13.279], [8.058, 8.543, 16.637], [1.829, 2.824, 16.8], [5.845, 4.536, 16.701]]}, "run_times": ["melt and quench of 2 cells with the learned potential PET-MAD, 64 runs (154 atoms): 2,004 to 4,438 s each on 4 vCPUs (AMD EPYC, Intel Xeon).", "r²SCAN relaxation, 128 runs (154 atoms): 98 to 738 s each on 16 vCPUs (AMD EPYC, Intel Xeon).", "HSE06 single point, 4 runs (154 atoms): 364 to 607 s each on 16 vCPUs (AMD EPYC)."]}